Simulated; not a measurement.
{"material": "amorphous GeO₂ on monolayer WS₂", "family": "amorphous insulators on monolayer channels", "design": {"channel": "WS2", "host": "Ge", "guest": null, "share": 0.3, "nitrogen": 0}, "what": "one periodic stack of amorphous GeO₂ and monolayer WS₂, with two interfaces", "formula": "W12Ge42H8O88S24", "method": "A stack is periodic, with one perfect trigonal prismatic sheet of 12 formula units between the two faces of a film of the insulator. The film was melted and quenched alone by the learned potential PET-MAD, with every mass set to 25 u, and four hydrogens on each face, which extra anions balance (two H₂O in an oxide). Restraints kept it within 21 Å, the anions apart, and each hydrogen on an anion near its face. That potential, with D3's dispersion, laid the sheet on the film and set the stack's height. Then r²SCAN+rVV10 relaxed its atoms for up to about eight steps at Γ, and r²SCAN at one other k-point lined up the sheet and the film's middle by the potentials at their atoms. The insulator's edges are medians over 6 cells of the glass alone, which PET-MAD quenched and r²SCAN relaxed. They are from PBE0 with 1/ε∞ of exact exchange, in one snapshot of PET-MAD's zero-point and 300 K vibrations. The sheet is cut from the 2H crystal, as r²SCAN+rVV10 relaxes that. Its edges are the free sheet's in HSE06, each moved as spin–orbit coupling moves r²SCAN's. The code is our DFT code, but for the crystal, the spin–orbit shifts and the glass's ε∞, which are VASP's.", "check_against_measurements": {"summary": "This method failed its check, against 20 barriers for holes by photoemission on MoS₂ and WS₂ of one or more layers. A change of insulator was 1.31 eV off (root mean square), where 0.5 was allowed and predicting no change gives 1.28. The values were 1.0 eV off, and the worst, one each of TiO₂ and ZnO, 2.5 eV. Three changes of channel on silica were 0.95 eV off, against 0.57. Six conduction edges by internal photoemission were from 0.4 eV too low to 1.4 eV too high. These figures are from before hydrogen was tethered to the anions in the melt. The channel's gap, which the barrier for electrons subtracts, is unchecked, as are the density, the permittivity and the bonds.", "properties": {}}, "caveats": ["The barriers rest on the dipoles of the film's faces, which the potential and the assumed amount of hydrogen set, and the standard errors leave that out. The potential feels no long-range field, and nothing keeps a film unpolarised. So a stack's barriers are for the film's middle, between faces whose own can differ by 2 eV. An insulator that is grown on a sheet may meet it quite differently, and its screening of the sheet's gap isn't included.", "A stack has a gap if r²SCAN gives it over 0.3 eV at its one k-point. The others are averaged in, and the mean is unsound if they are the majority.", "By our own rule, a cell is partly crystallised if its cations' strongest Bragg peak is over half a perfect crystal's. Glassy ones have 0.15 to 0.4 of it, and some lie between.", "The hybrid's gaps of these glasses can miss those of real films by about 2 eV either way. Silica's is 9.9 eV against a measured 8.9 (Afanas'ev and Stesmans, 2000).", "The quick quench leaves defects in some films, such as molecules of water, or silicon with under four anions."], "this_stack": {"electron_barrier_ev": -0.662, "hole_barrier_ev": 5.217, "r2scan_gap_at_one_k_point_ev": 0.892}, "mean_of_all_stacks": {"electron_barrier_ev": 0.341, "hole_barrier_ev": 4.214, "percent_with_a_gap": 100.0}, "partly_crystallised": false, "strongest_bragg_peak_of_the_cations": 0.219, "closest_pair_across_without_hydrogen": {"atoms": "S–O", "angstrom": 2.97}, "hydrogens_on_no_anion": 0, "quench_ps": 15.3, "structure_from_learned_potential": {"lattice_angstrom": [[10.97, 0.0, 0.0], [-5.485, 9.5, 0.0], [0.0, 0.0, 27.774]], "sites_fractional": [["W", 0.1631, 0.6506, 0.0497], ["S", 0.8297, 0.3187, 0.9947], ["S", 0.8294, 0.3173, 0.1065], ["W", 0.3293, 0.9836, 0.0502], ["S", 0.9954, 0.65, 0.9939], ["S", 0.9976, 0.6514, 0.1061], ["W", 0.1629, 0.1505, 0.0503], ["S", 0.8308, 0.8178, 0.9933], ["S", 0.8292, 0.8173, 0.106], ["W", 0.3296, 0.4841, 0.0494], ["S", 0.9974, 0.1507, 0.9942], ["S", 0.9951, 0.1503, 0.1065], ["W", 0.4952, 0.8163, 0.0486], ["S", 0.1616, 0.4829, 0.9934], ["S", 0.1636, 0.4844, 0.1059], ["W", 0.4959, 0.3175, 0.0501], ["S", 0.1629, 0.9841, 0.9939], ["S", 0.1624, 0.9837, 0.1065], ["W", 0.6629, 0.6516, 0.0496], ["S", 0.3295, 0.3168, 0.9936], ["S", 0.3298, 0.3189, 0.1062], ["W", 0.8304, 0.9836, 0.0496], ["S", 0.4961, 0.6497, 0.9926], ["S", 0.4957, 0.6513, 0.1055], ["W", 0.6627, 0.151, 0.0497], ["S", 0.3281, 0.8174, 0.9931], ["S", 0.33, 0.8165, 0.1058], ["W", 0.8293, 0.4844, 0.0506], ["S", 0.4955, 0.1504, 0.9941], ["S", 0.4967, 0.1511, 0.1064], ["W", 0.9962, 0.8174, 0.05], ["S", 0.6633, 0.4847, 0.9944], ["S", 0.6624, 0.485, 0.1064], ["W", 0.9961, 0.3169, 0.0502], ["S", 0.6645, 0.9857, 0.9929], ["S", 0.6614, 0.9816, 0.1043], ["Ge", 0.8133, 0.8617, 0.6677], ["O", 0.5489, 0.731, 0.4677], ["O", 0.2342, 0.5457, 0.3128], ["Ge", 0.232, 0.5567, 0.375], ["O", 0.7286, 0.0903, 0.2009], ["O", 0.2885, 0.8274, 0.3008], ["O", 0.2586, 0.3325, 0.5979], ["O", 0.976, 0.0028, 0.687], ["Ge", 0.0304, 0.1387, 0.7305], ["Ge", 0.7473, 0.574, 0.6536], ["O", 0.2613, 0.4373, 0.5034], ["O", 0.053, 0.0215, 0.879], ["Ge", 0.3625, 0.5077, 0.6189], ["Ge", 0.4602, 0.9447, 0.3205], ["O", 0.626, 0.6996, 0.3765], ["O", 0.9519, 0.6842, 0.8701], ["O", 0.4429, 0.0236, 0.3727], ["Ge", 0.4693, 0.4124, 0.7072], ["Ge", 0.0198, 0.6507, 0.4171], ["O", 0.5287, 0.1766, 0.5936], ["Ge", 0.1514, 0.8351, 0.5213], ["Ge", 0.0445, 0.7024, 0.6263], ["Ge", 0.1995, 0.4966, 0.2526], ["O", 0.8385, 0.5454, 0.4275], ["O", 0.4136, 0.9416, 0.6503], ["O", 0.7258, 0.1129, 0.6196], ["O", 0.1796, 0.2444, 0.6933], ["O", 0.3716, 0.7321, 0.3905], ["O", 0.8578, 0.9623, 0.5961], ["O", 0.2779, 0.5926, 0.595], ["O", 0.0671, 0.7801, 0.3722], ["O", 0.1829, 0.3202, 0.8721], ["O", 0.1048, 0.7062, 0.5671], ["O", 0.8958, 0.5522, 0.646], ["Ge", 0.6982, 0.2874, 0.852], ["O", 0.6666, 0.4679, 0.6], ["O", 0.5475, 0.0807, 0.2773], ["O", 0.9281, 0.95, 0.2114], ["O", 0.9182, 0.8633, 0.7904], ["O", 0.0782, 0.5312, 0.403], ["O", 0.6031, 0.9029, 0.5478], ["O", 0.5378, 0.5133, 0.8632], ["Ge", 0.824, 0.7001, 0.7633], ["Ge", 0.7117, 0.86, 0.3451], ["O", 0.4273, 0.5325, 0.6759], ["O", 0.7389, 0.1892, 0.386], ["O", 0.4029, 0.9174, 0.8461], ["Ge", 0.7215, 0.1552, 0.2578], ["O", 0.793, 0.3364, 0.2585], ["O", 0.6323, 0.1442, 0.702], ["Ge", 0.5703, 0.948, 0.8332], ["Ge", 0.2258, 0.5635, 0.5328], ["O", 0.4215, 0.2651, 0.6708], ["Ge", 0.8868, 0.1716, 0.3943], ["O", 0.6544, 0.6505, 0.7844], ["O", 0.7888, 0.7253, 0.5334], ["Ge", 0.5739, 0.1163, 0.415], ["O", 0.3564, 0.5755, 0.2205], ["O", 0.2255, 0.0686, 0.6091], ["Ge", 0.1677, 0.1708, 0.845], ["O", 0.1542, 0.907, 0.8224], ["O", 0.8442, 0.734, 0.7015], ["O", 0.8826, 0.4014, 0.8433], ["Ge", 0.7162, 0.0522, 0.7236], ["O", 0.9718, 0.2444, 0.4482], ["O", 0.152, 0.6445, 0.8176], ["O", 0.334, 0.4879, 0.4018], ["O", 0.0817, 0.5281, 0.2196], ["O", 0.799, 0.7941, 0.8773], ["O", 0.6331, 0.9619, 0.7753], ["O", 0.8937, 0.1771, 0.7338], ["O", 0.3214, 0.7313, 0.5066], ["O", 0.3265, 0.9671, 0.5313], ["Ge", 0.9771, 0.8542, 0.8502], ["O", 0.5567, 0.0019, 0.4621], ["O", 0.6504, 0.4813, 0.7043], ["O", 0.5741, 0.8757, 0.3193], ["O", 0.8492, 0.5788, 0.2115], ["O", 0.3331, 0.8546, 0.7523], ["O", 0.6504, 0.325, 0.9079], ["O", 0.8277, 0.9912, 0.3857], ["O", 0.0621, 0.0722, 0.3043], ["O", 0.2231, 0.0041, 0.7067], ["Ge", 0.9554, 0.9192, 0.2711], ["O", 0.3653, 0.2304, 0.5241], ["O", 0.108, 0.7542, 0.4663], ["Ge", 0.5708, 0.1009, 0.6422], ["Ge", 0.7086, 0.4062, 0.4615], ["Ge", 0.4794, 0.6615, 0.411], ["O", 0.3455, 0.2152, 0.8443], ["Ge", 0.657, 0.56, 0.5516], ["Ge", 0.9213, 0.8612, 0.567], ["Ge", 0.2416, 0.1376, 0.6677], ["O", 0.5674, 0.2674, 0.4307], ["O", 0.1605, 0.7304, 0.6721], ["Ge", 0.6442, 0.6957, 0.8458], ["O", 0.0458, 0.4745, 0.5202], ["Ge", 0.7603, 0.0386, 0.5711], ["O", 0.7083, 0.7076, 0.6307], ["Ge", 0.9271, 0.5064, 0.2473], ["O", 0.6118, 0.3297, 0.8077], ["O", 0.834, 0.11, 0.2885], ["O", 0.6802, 0.1192, 0.8582], ["O", 0.6902, 0.9085, 0.6872], ["O", 0.028, 0.279, 0.3552], ["Ge", 0.3624, 0.1106, 0.5682], ["Ge", 0.3338, 0.3625, 0.5394], ["O", 0.6194, 0.4681, 0.4973], ["Ge", 0.253, 0.8304, 0.8098], ["Ge", 0.1091, 0.764, 0.3126], ["Ge", 0.0181, 0.2028, 0.2989], ["Ge", 0.926, 0.3057, 0.499], ["O", 0.4096, 0.3921, 0.7657], ["Ge", 0.5032, 0.8476, 0.4949], ["O", 0.8962, 0.1694, 0.5381], ["O", 0.0599, 0.9312, 0.5263], ["Ge", 0.9724, 0.5808, 0.8268], ["O", 0.7722, 0.3142, 0.4951], ["O", 0.7956, 0.8165, 0.3008], ["O", 0.1183, 0.3121, 0.2527], ["O", 0.9932, 0.5829, 0.3038], ["O", 0.4812, 0.5344, 0.5634], ["Ge", 0.2878, 0.8896, 0.6968], ["Ge", 0.4792, 0.373, 0.8208], ["O", 0.9822, 0.8233, 0.62], ["O", 0.057, 0.8388, 0.2671], ["O", 0.0993, 0.1509, 0.7864], ["O", 0.8917, 0.5884, 0.7729], ["O", 0.9394, 0.2583, 0.9075], ["O", 0.5583, 0.7929, 0.856], ["H", 0.9156, 0.6765, 0.2048], ["H", 0.4352, 0.612, 0.2424], ["H", 0.6488, 0.0692, 0.1807], ["H", 0.8565, 0.9767, 0.2084], ["H", 0.9321, 0.3248, 0.8859], ["H", 0.0919, 0.2975, 0.8866], ["H", 0.6373, 0.4057, 0.9055], ["H", 0.8652, 0.1675, 0.8967]]}, "structure_after_r2scan": {"lattice_angstrom": [[10.97, 0.0, 0.0], [-5.485, 9.5, 0.0], [0.0, 0.0, 27.774]], "sites_fractional": [["W", 0.154, 0.6247, 0.0508], ["S", 0.8204, 0.2922, 0.9949], ["S", 0.8208, 0.2924, 0.1075], ["W", 0.3201, 0.9576, 0.051], ["S", 0.9868, 0.6246, 0.9943], ["S", 0.9876, 0.6255, 0.1072], ["W", 0.1539, 0.1247, 0.051], ["S", 0.8209, 0.7919, 0.9941], ["S", 0.8202, 0.7913, 0.1073], ["W", 0.3205, 0.458, 0.0505], ["S", 0.9878, 0.1247, 0.9945], ["S", 0.987, 0.125, 0.1073], ["W", 0.4861, 0.7906, 0.0501], ["S", 0.1533, 0.4578, 0.9941], ["S", 0.1542, 0.4579, 0.1072], ["W", 0.4865, 0.2911, 0.051], ["S", 0.1539, 0.9582, 0.9943], ["S", 0.1536, 0.958, 0.1075], ["W", 0.6536, 0.6258, 0.0507], ["S", 0.3204, 0.2908, 0.9942], ["S", 0.3202, 0.2918, 0.1074], ["W", 0.8211, 0.9581, 0.0507], ["S", 0.4869, 0.6244, 0.9936], ["S", 0.4867, 0.6251, 0.1069], ["W", 0.6538, 0.1254, 0.0508], ["S", 0.3194, 0.7913, 0.994], ["S", 0.3207, 0.7909, 0.1072], ["W", 0.8202, 0.4584, 0.0511], ["S", 0.4864, 0.1242, 0.9945], ["S", 0.4869, 0.1244, 0.1075], ["W", 0.987, 0.7918, 0.0508], ["S", 0.6535, 0.4593, 0.995], ["S", 0.653, 0.4587, 0.1073], ["W", 0.9869, 0.2914, 0.0508], ["S", 0.6543, 0.9589, 0.994], ["S", 0.6524, 0.9561, 0.1062], ["Ge", 0.8209, 0.8656, 0.6668], ["O", 0.5485, 0.7405, 0.4673], ["O", 0.2331, 0.5522, 0.313], ["Ge", 0.2276, 0.5633, 0.3749], ["O", 0.7252, 0.0991, 0.2037], ["O", 0.287, 0.8358, 0.3032], ["O", 0.2621, 0.3435, 0.599], ["O", 0.9819, 0.0073, 0.6873], ["Ge", 0.0312, 0.1406, 0.7326], ["Ge", 0.7474, 0.5761, 0.6513], ["O", 0.2593, 0.4472, 0.5048], ["O", 0.0624, 0.0215, 0.8777], ["Ge", 0.3648, 0.5182, 0.62], ["Ge", 0.4578, 0.9546, 0.3225], ["O", 0.6248, 0.7111, 0.3767], ["O", 0.9486, 0.6823, 0.8653], ["O", 0.4406, 0.0312, 0.3756], ["Ge", 0.4743, 0.4173, 0.7071], ["Ge", 0.0207, 0.6618, 0.4176], ["O", 0.5324, 0.1824, 0.5947], ["Ge", 0.1597, 0.8489, 0.5206], ["Ge", 0.0477, 0.7131, 0.6252], ["Ge", 0.1931, 0.5094, 0.252], ["O", 0.8397, 0.559, 0.4291], ["O", 0.4099, 0.9426, 0.6486], ["O", 0.7265, 0.1171, 0.6209], ["O", 0.181, 0.2481, 0.6957], ["O", 0.3662, 0.7393, 0.3913], ["O", 0.8658, 0.975, 0.5943], ["O", 0.2774, 0.6014, 0.5966], ["O", 0.0688, 0.7937, 0.3741], ["O", 0.2075, 0.323, 0.8764], ["O", 0.1164, 0.7224, 0.567], ["O", 0.896, 0.5582, 0.6388], ["Ge", 0.7068, 0.2858, 0.8492], ["O", 0.6572, 0.4713, 0.5984], ["O", 0.5451, 0.0949, 0.2811], ["O", 0.9268, 0.9621, 0.2119], ["O", 0.9288, 0.8702, 0.7864], ["O", 0.075, 0.5392, 0.4037], ["O", 0.6128, 0.9141, 0.5471], ["O", 0.5453, 0.5135, 0.8613], ["Ge", 0.8336, 0.7037, 0.7615], ["Ge", 0.7123, 0.8731, 0.3458], ["O", 0.4343, 0.5405, 0.6763], ["O", 0.7388, 0.2053, 0.3875], ["O", 0.4109, 0.9214, 0.8441], ["Ge", 0.7173, 0.1656, 0.2599], ["O", 0.7989, 0.3474, 0.2641], ["O", 0.6269, 0.1375, 0.703], ["Ge", 0.5759, 0.9449, 0.8312], ["Ge", 0.2282, 0.5768, 0.5342], ["O", 0.4217, 0.2703, 0.6701], ["Ge", 0.8846, 0.1835, 0.3949], ["O", 0.6637, 0.6512, 0.7824], ["O", 0.7962, 0.7346, 0.5324], ["Ge", 0.5739, 0.1283, 0.4163], ["O", 0.3463, 0.5846, 0.2185], ["O", 0.2269, 0.0778, 0.6092], ["Ge", 0.1785, 0.1735, 0.8458], ["O", 0.1586, 0.9063, 0.8197], ["O", 0.8468, 0.7343, 0.699], ["O", 0.8903, 0.4014, 0.8399], ["Ge", 0.7155, 0.048, 0.723], ["O", 0.9671, 0.2522, 0.4497], ["O", 0.1585, 0.6449, 0.8168], ["O", 0.3317, 0.4969, 0.4021], ["O", 0.0805, 0.553, 0.2217], ["O", 0.8055, 0.8033, 0.8728], ["O", 0.6324, 0.9459, 0.7726], ["O", 0.8918, 0.1757, 0.7326], ["O", 0.3279, 0.7454, 0.5088], ["O", 0.333, 0.9832, 0.5308], ["Ge", 0.9826, 0.8572, 0.8474], ["O", 0.5634, 0.0155, 0.4634], ["O", 0.6544, 0.481, 0.7019], ["O", 0.5717, 0.8862, 0.3217], ["O", 0.8359, 0.5888, 0.2171], ["O", 0.337, 0.854, 0.7511], ["O", 0.6535, 0.3102, 0.9057], ["O", 0.8227, 0.0024, 0.3881], ["O", 0.0601, 0.0883, 0.3043], ["O", 0.2292, 0.0105, 0.7073], ["Ge", 0.9562, 0.9333, 0.2711], ["O", 0.3724, 0.2456, 0.5259], ["O", 0.1161, 0.7629, 0.4666], ["Ge", 0.5694, 0.1011, 0.6428], ["Ge", 0.7082, 0.4195, 0.4626], ["Ge", 0.4768, 0.6711, 0.4105], ["O", 0.3527, 0.2092, 0.8388], ["Ge", 0.6572, 0.5747, 0.552], ["Ge", 0.9277, 0.873, 0.5655], ["Ge", 0.2415, 0.1423, 0.6688], ["O", 0.5667, 0.2786, 0.4327], ["O", 0.1554, 0.7354, 0.6729], ["Ge", 0.6489, 0.6948, 0.8439], ["O", 0.0493, 0.491, 0.5198], ["Ge", 0.7672, 0.0517, 0.5714], ["O", 0.7153, 0.7148, 0.628], ["Ge", 0.9223, 0.5198, 0.2496], ["O", 0.6224, 0.3331, 0.8053], ["O", 0.8261, 0.1173, 0.2921], ["O", 0.6935, 0.119, 0.8512], ["O", 0.695, 0.9102, 0.6842], ["O", 0.0254, 0.2916, 0.356], ["Ge", 0.3669, 0.1233, 0.5695], ["Ge", 0.3357, 0.3748, 0.5403], ["O", 0.6187, 0.4834, 0.497], ["Ge", 0.2589, 0.8306, 0.8093], ["Ge", 0.1079, 0.7775, 0.3138], ["Ge", 0.0114, 0.2152, 0.2991], ["Ge", 0.9277, 0.3212, 0.4998], ["O", 0.4172, 0.3967, 0.7654], ["Ge", 0.5084, 0.8593, 0.4952], ["O", 0.9024, 0.1915, 0.5413], ["O", 0.0659, 0.9426, 0.5248], ["Ge", 0.9774, 0.5804, 0.8237], ["O", 0.7743, 0.3308, 0.4968], ["O", 0.7995, 0.8301, 0.303], ["O", 0.1007, 0.3242, 0.2516], ["O", 0.9887, 0.597, 0.3064], ["O", 0.4814, 0.5501, 0.5633], ["Ge", 0.2894, 0.8927, 0.6971], ["Ge", 0.4882, 0.3725, 0.8198], ["O", 0.9884, 0.8364, 0.6189], ["O", 0.0643, 0.86, 0.2693], ["O", 0.0924, 0.1639, 0.7902], ["O", 0.9042, 0.5935, 0.7685], ["O", 0.9564, 0.2583, 0.9044], ["O", 0.5572, 0.7866, 0.8533], ["H", 0.8931, 0.6468, 0.1905], ["H", 0.4215, 0.5764, 0.2335], ["H", 0.647, 0.0753, 0.1822], ["H", 0.8537, 0.9868, 0.2082], ["H", 0.9445, 0.3184, 0.8813], ["H", 0.1172, 0.3061, 0.8902], ["H", 0.6608, 0.4017, 0.9089], ["H", 0.8908, 0.1635, 0.8942]]}, "definitions": "The barrier for holes is the channel's valence edge less the insulator's, and that for electrons is the insulator's conduction edge less the channel's. By our own rule, the glass's valence edge passes over one filled level for every 20 anions, which in oxides usually puts it 0.2 to 0.7 eV under the highest, and with nitrogen can put it further. Its conduction edge passes over up to as many empty levels that are spread over fewer than ten atoms.", "run_times": ["r²SCAN and HSE06 on the channel in our DFT code, 2 runs (3 to 12 atoms): 22 to 28 s each on 16 vCPUs (AMD EPYC, Intel Xeon).", "melt, quench and vibrations of the glass with PET-MAD, 6 runs (114 atoms): 2,234 to 2,953 s each on 4 vCPUs (AMD EPYC).", "r²SCAN relaxation of the glass in our DFT code, 6 runs (114 atoms): 148 to 634 s each on 16 vCPUs (AMD EPYC, Intel Xeon).", "levels of the glass in our DFT code, once with HSE06 and twice with dielectric-dependent PBE0, 6 runs (114 atoms): 408 to 4,064 s each on 16 vCPUs (AMD EPYC, Intel Xeon).", "melt and quench of the film with PET-MAD, 16 runs (138 atoms): 2,166 to 3,931 s each on 4 vCPUs (AMD EPYC).", "relaxation of the sheet on the film with PET-MAD and D3, 16 runs (174 atoms): 243 to 944 s each on 4 vCPUs (AMD EPYC, Intel Xeon).", "r²SCAN+rVV10 relaxation of the stack in our DFT code, 16 runs (174 atoms): 64 to 378 s each on 16 vCPUs (AMD EPYC, Intel Xeon)."]}